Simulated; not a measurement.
{"formula": "Cs2RuO4", "space_group": "Pnma", "property": "refractive index and optical absorption", "method": {"name": "r²SCAN by independent particles, moved to HSE06's gap, without excitons, local fields, phonons or spin–orbit coupling", "program": "dft", "known_error": "We have no test on magnets, and in our tests on 54 other crystals with direct gaps over 1.2 eV, it missed the refractive index measured below the gap by 3% on average."}, "notes": ["In a magnet one shift for all transitions is crude, and those within an ion's own shell, which colour many such crystals, are missing.", "The onsets share the error of HSE06's gap. In our one test on a magnet of a 4d or 5d metal HSE06's gap was about 2 eV wider than the measured one, and in 44 magnetic insulators of 3d metals it missed by 0.7 eV on average.", "The remaining notes are on the crystal's structure and ground state.", "r²SCAN can choose the wrong magnetic order, or give one to a crystal that really has none."], "caution": "Some of these results are doubtful; see the notes after them.", "structure": {"cell": {"a": 8.529, "b": 6.462, "c": 11.503}, "sites": [["Cs", "4c", 0.0105, 0.25, 0.2033], ["Cs", "4c", 0.3351, 0.25, 0.914], ["Ru", "4c", 0.2749, 0.25, 0.5787], ["O", "4c", 0.2029, 0.25, 0.4334], ["O", "4c", 0.4815, 0.25, 0.5826], ["O", "8d", 0.1986, 0.0261, 0.6477]], "relaxed_in": "r²SCAN", "starting_structure": "a calculated one from the Materials Project"}, "values": {"refractive_index_at_long_wavelengths": 1.85, "electronic_permittivity": 3.42, "refractive_index_at_589_nm": 1.91, "refractive_index_at_589_nm_by_polarisation": {"along a": 1.93, "along b": 1.92, "along c": 1.89}, "birefringence_at_long_wavelengths": 0.03, "birefringence_at_589_nm": 0.034, "abbe_number": null, "onset_of_direct_absorption_at_1_per_μm_eV": 2.72, "onset_above_band_gap_eV": 0.02, "onset_of_direct_absorption_at_10_per_μm_eV": 3.54, "direct_absorption_at_589_nm_per_μm": 0, "efficiency_of_an_ideal_solar_cell_0.5_μm_thick_by_direct_absorption_percent": 4.7}, "ground_state": {"method": "r²SCAN", "program": "dft", "energy_above_hull_meV_per_atom": 0, "magnetic_order": "antiferromagnetic"}, "notes_on_the_results": {"notes": ["Every transition is moved up by 1.32 eV, which makes the least direct gap 2.71 eV, as in HSE06. That is also its band gap, to within 0.02 eV.", "The transition across r²SCAN's least direct gap is weak: its Kane energy 2|p|²/m is 0.01 eV, as a mean over polarisations (0.00 along a, 0.02 along b and 0.02 along c). Several states lie at each end, and the Kane energy is summed over those at one end. The first transition at that point whose mean Kane energy is 1 eV or more lies 2.24 eV higher.", "The polarisations' onsets lie close together: their spread, from where one reaches 1 per μm to where all do, is 0.02 eV.", "Up to 10 eV, the mean ε₂, smoothed, has 8 peaks, of which the lowest in energy and the most prominent are 0.52 at 2.8 eV, 5.5 at 5.0 eV, 5.5 at 7.2 eV and 4.9 at 7.9 eV.", "The mean index rises by 0.0782 from 656 to 486 nm, for an Abbe number of 11.7, which doesn't count, since the crystal absorbs at or near those wavelengths.", "Sunlight (AM1.5G) offers 4.0 mA/cm² above the band gap of 2.70 eV, of which a film 500 nm thick on a mirror, with no reflection at its front, absorbs 2.1. With only the radiative loss of a perfect absorber with that gap, a film's efficiency would be 4.7%.", "The order of its spins splits polarisations that the given structure makes alike, so the spread of the onsets is unsure, and the birefringence may owe something to that order.", "The remaining notes are on the crystal's structure and ground state.", "Without a U, the gap in r²SCAN of a compound with moments on an open d shell can be several times too narrow.", "The ground state leaves out spin–orbit coupling, which is strong on Ru, and can change or remove the moments, and with them the order and any gap."]}, "run_times": {"this_property": ["HSE06 single point with band energies (56 atoms, 4 k-points, bands at 7 k-points, spin-polarised): 3.9 min on 32 vCPUs (AMD EPYC).", "r²SCAN single point with independent-particle optics (56 atoms, 36 k-points, 275 empty bands, spin-polarised): 74 min on 32 vCPUs (AMD EPYC).", "r²SCAN single point with independent-particle optics (56 atoms, 36 k-points, 1 k-point for the optics, 120 empty bands, spin-polarised): 2.3 min on 16 vCPUs (AMD EPYC).", "Together these used 42 vCPU-hours."]}}